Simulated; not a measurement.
{"series": "AlH(CH3)2Cl* + RuCl3* → Ru(CH3)Cl3* + AlH(CH3)Cl*, on the clean faces of conductors", "what_changes": "the face", "about": "These values are gathered from the members' own records, and the series may have further members that aren't given here. A pair of members is compared in the methods that have both. The methods disagree on it if two put it in opposite orders, each by more than any stated margin, and it's otherwise too close to tell if one is within that margin. Signs are counted likewise. A percentage is null where the mean size is within the margin. Agreement between methods doesn't show that they're right.", "quantities": [{"quantity": "the reaction's energy, in eV", "methods_and_checks": ["Plane-wave PAW DFT. rev-vdW-DF2 made the structures and vibrations, from starts that learned potentials proposed, and r²SCAN+rVV10, optB88-vdW and RPBE are single points on those structures. optB88-vdW is close kin to rev-vdW-DF2, so their agreement shows little, and RPBE has no dispersion, so it binds large fragments too weakly. A star marks what is adsorbed. Each fragment is alone in its cell on a clean face, where a film that grows is crowded and rough. Energies are electronic, with no zero-point energy unless they say so. Against 9 binding energies of H, O and small molecules on Ru, Rh and Ir, derived from measurements, the mean absolute error was 0.33 eV (29% of the mean size) in rev-vdW-DF2, 0.49 (43%) in r²SCAN+rVV10, 0.33 (29%) in optB88-vdW and 0.29 (25%) in RPBE. In rev-vdW-DF2, all of them were too strong. RPBE's error is mostly that of NH₃ and two alkanes, which it binds too weakly or not at all. In rev-vdW-DF2, 7 differences between them of over 0.2 eV (0.61 on average) were 25% off, and 100% had the right sign. So rev-vdW-DF2 missed our pass mark (0.2 eV and 25%, with differences under 50% off and 85% right in sign). Trends between faces are barely tested. No measured case had a halogen, a precursor or a large ligand, or was on Mo or a compound. In all 26 whole reactions that were checked against tabulated enthalpies (of metal halides, carbonyls and RuO₄), all four methods put the way from the gaseous precursor to the film too far uphill, by a mean 1.6 to 1.9 eV a molecule (47% to 57% of the mean size). Their spread doesn't show this error, and how it's shared among the steps is unknown."], "members": [{"member": "RuAl(100)", "note": "RuCl3* is 0.34 eV higher in rev-vdW-DF2 in the lowest pose found with no bond past the usual limit.", "rev-vdW-DF2": -0.3, "r²SCAN+rVV10": -0.44, "optB88-vdW": -0.28, "RPBE": -0.24}, {"member": "RuAl(110)", "rev-vdW-DF2": -1.19, "r²SCAN+rVV10": -1.19, "optB88-vdW": -1.23, "RPBE": -1.38}], "agreement": {"margin": 0.05, "all methods but RPBE": {"on_each_member's_sign": {"agree": 2, "disagree": 0}, "on_each_pair's_order": {"agree": 1, "disagree": 0}}, "all methods": {"on_each_member's_sign": {"agree": 2, "disagree": 0}, "on_each_pair's_order": {"agree": 1, "disagree": 0}}, "r²SCAN+rVV10 against rev-vdW-DF2": {"on_each_member's_sign": {"agree": 2, "disagree": 0}, "on_each_pair's_order": {"agree": 1, "disagree": 0}, "mean_difference": -0.07, "mean_absolute_difference_as_percent_of_the_mean_size": 9.4, "mean_absolute_difference_in_changes_between_members_as_percent_of_their_mean_size": 15.7}, "optB88-vdW against rev-vdW-DF2": {"on_each_member's_sign": {"agree": 2, "disagree": 0}, "on_each_pair's_order": {"agree": 1, "disagree": 0}, "mean_difference": -0.01, "mean_absolute_difference_as_percent_of_the_mean_size": 4.0, "mean_absolute_difference_in_changes_between_members_as_percent_of_their_mean_size": 6.7}, "RPBE against rev-vdW-DF2": {"on_each_member's_sign": {"agree": 2, "disagree": 0}, "on_each_pair's_order": {"agree": 1, "disagree": 0}, "mean_difference": -0.065, "mean_absolute_difference_as_percent_of_the_mean_size": 16.8, "mean_absolute_difference_in_changes_between_members_as_percent_of_their_mean_size": 28.1}}}, {"quantity": "the barrier, as the rise from the reactants to the highest of them, the top and the products, in eV", "methods_and_checks": ["Plane-wave PAW DFT. rev-vdW-DF2 made the structures and vibrations, from starts that learned potentials proposed, and r²SCAN+rVV10, optB88-vdW and RPBE are single points on those structures. optB88-vdW is close kin to rev-vdW-DF2, so their agreement shows little, and RPBE has no dispersion, so it binds large fragments too weakly. A star marks what is adsorbed. Each fragment is alone in its cell on a clean face, where a film that grows is crowded and rough. Energies are electronic, with no zero-point energy unless they say so. Against 15 barriers of small molecules on Ru, Rh, Ir and NiAl, derived from measurements (three are those of functionals that match molecular beams, one of them RPBE), the mean absolute error was 0.41 eV (46% of the mean size) in rev-vdW-DF2, 0.50 (55%) in r²SCAN+rVV10, 0.35 (39%) in optB88-vdW and 0.16 (18%) in RPBE. On average rev-vdW-DF2 put the 7 from the gas 0.56 eV (77%) too low, the 5 splittings on the surface 0.29 eV (31%) too low and the 3 recombinations 0.28 eV (22%) too high. In rev-vdW-DF2, 29 differences between them of over 0.2 eV (0.87 on average) were 58% off, and 86% had the right sign. So rev-vdW-DF2 missed our pass mark (0.2 eV and 25%, with differences under 50% off and 85% right in sign). RPBE met it. Trends between faces are barely tested. No measured case had a halogen, a precursor or a large ligand, or was on Mo or a silicide. In all 26 whole reactions that were checked against tabulated enthalpies (of metal halides, carbonyls and RuO₄), all four methods put the way from the gaseous precursor to the film too far uphill, by a mean 1.6 to 1.9 eV a molecule (47% to 57% of the mean size). Their spread doesn't show this error, and how it's shared among the steps is unknown."], "members": [{"member": "RuAl(100)", "note": "RuCl3* is 0.34 eV higher in rev-vdW-DF2 in the lowest pose found with no bond past the usual limit. The minimum just before the top, with the reactants side by side, lies 0.27 eV below them apart, so the barrier from there is that much higher.", "rev-vdW-DF2": 0.41, "r²SCAN+rVV10": 0.27, "optB88-vdW": 0.46, "RPBE": 0.62}, {"member": "RuAl(110)", "note": "On the lowest proposed path DFT couldn't converge this step's saddle, so the barrier is only an estimate, which may be too high or too low.", "r²SCAN+rVV10": 0.27, "optB88-vdW": 0.35, "RPBE": 0.47}]}]}